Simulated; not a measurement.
{"formula": "Sr2RhPuO6", "space_group": "P2_1/c", "property": "Bader charges", "method": {"name": "r²SCAN+U (U = 1 eV on Pu), with Bader's analysis of the density", "program": "our DFT code", "known_error": "In our tests on over 100 crystals, our DFT code's and VASP's mean charges of an element differed by 0.01 e in the median, and by about 0.3 e at most, in perchlorates, where our DFT code's match a calculation with all the electrons."}, "notes": ["A Bader charge is not an oxidation state: in a salt it's usually smaller, and in an alloy it also counts how the atoms share the space.", "Our own script averages the atoms' charges, and gives any maximum of the density on a bond between two like atoms of a non-metal or metalloid to those atoms.", "The values leave out spin–orbit coupling.", "The remaining notes are on the crystal's structure and ground state.", "r²SCAN+U can choose the wrong magnetic order, or give one to a crystal that really has none."], "caution": "The crystal's structure or ground state is in some doubt; see the notes after the results.", "structure": {"cell": {"a": 5.784, "b": 5.805, "c": 9.904, "beta": 125.06}, "sites": [["Sr", "4e", 0.2376, 0.0339, 0.7472], ["Rh", "2a", 0, 0, 0], ["Pu", "2d", 0.5, 0, 0.5], ["O", "4e", 0.1685, 0.2213, 0.4601], ["O", "4e", 0.235, 0.7135, 0.4588], ["O", "4e", 0.3214, 0.0193, 0.2441]], "relaxed_in": "r²SCAN+U (U = 1 eV on Pu)", "starting_structure": "a calculated one from the Alexandria database"}, "values": {"mean_charges_e": {"Sr": 1.62, "Rh": 1.43, "Pu": 2.47, "O": -1.19}, "mean_basin_volumes_Å3": {"Sr": 16.2, "Rh": 11.7, "Pu": 14.4, "O": 12.9}}, "ground_state": {"method": "r²SCAN+U", "program": "our DFT code", "energy_above_hull_meV_per_atom": 10, "magnetic_order": "ferromagnetic"}, "notes_on_the_results": {"notes": ["The remaining notes are on the crystal's structure and ground state.", "The ground state's moments on plutonium are the spins alone, without the orbital moments that spin–orbit coupling brings. The real moments on plutonium, and their order, may be quite different, or they may vanish."]}, "run_times": {"this_property": ["Our DFT code, r²SCAN+U single point with Bader charges (20 atoms, 192 k-points, spin-polarised): 3.6 min on 16 vCPUs (Intel Xeon)."]}}